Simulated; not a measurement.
{"formula": "NbVW", "space_group": "Cmme", "property": "optical response and colour of a metal", "method": {"name": "r²SCAN", "program": "dft", "known_error": "In our tests on 21 metals, its reflectance near 633 nm missed the measured one by 4 percentage points in the median, but by 19 to 28 in copper, TiN and AuAl₂, and in an earlier test by 38 in VN."}, "notes": ["The spectrum is that of independent particles, without local fields or spin–orbit coupling. The free electrons' damping isn't calculated, but taken as 0.1 eV. The transitions between bands are smeared by 0.1 eV, and their lifetimes, which would smooth peaks and dips, are left out.", "A reflectance is a flat surface's at normal incidence, and the colour is that of its mirror reflection in daylight. They and ε are means over polarisations. The film is free-standing and has that mean ε, and the sunlight is AM1.5G. The sphere is far smaller than the wavelength, and a value for a range is a mean over photon energy.", "The lowest plasmon is taken as the first energy at which ε₁ rises through zero with an ε₂ under 2, or under 5 if that zero is sharp. The strongest peak of energy loss can lie far higher. Over 8 eV ε₁ often grazes zero, so the plasmon can be many eV wide, and another zero could have counted. Its energy hasn't been tested against measurement."], "caution": "The crystal's structure or ground state is in some doubt; see the notes after the results.", "values": {"unscreened_plasma_energy_of_free_electrons_eV": 6.54, "least_unscreened_plasma_energy_over_polarisations_eV": 5.48, "polarisation_of_plasmon_and_onset": "along a", "lowest_plasmon_eV": 23.04, "interband_onset_eV": null, "reflectance_percent": {"450 nm": 55, "550 nm": 59, "633 nm": 62, "650 nm": 62}, "permittivity_at_633_nm": {"ε1": -4.9, "ε2": 27}, "interband_ε2": {"0.5 eV": 98, "0.75 eV": 60, "1 eV": 45, "1.25 eV": 31, "1.5 eV": 27, "2 eV": 26, "3 eV": 19, "5 eV": 17}, "plasmonic_quality_−ε1/ε2_at_633_nm": 0.18, "colour_CIELAB": {"L*": 82, "a*": 1, "b*": 4, "C*": 4}, "sunlight_absorbed_by_an_opaque_piece_percent": 33, "daylight_through_a_10_nm_film_percent": 18, "width_of_hyperbolic_range_eV": 0.0, "absorption_of_a_small_sphere_in_water_um2_per_um3": {"400 to 700 nm": 12, "700 to 1350 nm": 3.9}, "mean_interband_ε2_from_800_to_2500_nm": 48}, "structure": {"cell": {"a": 3.163, "b": 4.483, "c": 13.262}, "sites": [["Nb", "4g", 0, 0.25, 0.0937], ["V", "4g", 0, 0.25, 0.4264], ["W", "4g", 0, 0.25, 0.7307]], "relaxed_in": "r²SCAN", "starting_structure": "a calculated one from the Alexandria database"}, "ground_state": {"method": "r²SCAN", "program": "dft", "energy_above_hull_meV_per_atom": 62, "magnetic_order": "none"}, "notes_on_the_results": {"notes": ["The free electrons' plasma energy is 6.54 eV (7.5 along a, 6.4 along b and 5.5 along c). The plasmon is given for light polarised along a, where the crystal conducts best. That polarisation's ε₁ first rises through zero at 2.61 eV, but with an ε₂ of 21 that is too damped to count as a plasmon. The lowest zero that is sharp, or has little loss, is the plasmon at 23.04 eV.", "For light polarised along a, the ε₂ of the transitions between bands is already over 1 at 0.3 eV, the lowest energy that is looked at, so no onset is given. A clear window, in which it stays under 1 just above the plasmon, is looked for only where the plasmon lies under 5 eV.", "At 633 nm, depending on the polarisation, it reflects 62% along a, 61% along b and 63% along c, a contrast of 3 points by the unrounded values.", "The absorption of a small sphere of it in water has no strong, clear peak between 0.5 and 5 eV, but rises to 28 μm² per μm³ by 5 eV. The sphere's plasmon needs ε₁ near −3.5 and a small ε₂.", "From 2.61 eV to 3.98 eV, ε₁ is negative for one polarisation and positive for another, and that is the widest of several such stretches. But to count as hyperbolic it has to be larger in size than ε₂ in both, and no such range is 0.05 eV wide. Within that stretch it comes nearest at 3.48 eV, where ε is −2.4 + 20i along a, −1.5 + 17i along b and 2.5 + 19i along c.", "The remaining notes are on the crystal's structure and ground state.", "Another structure of this formula, one built by analogy with a form of NbVCr, in space group Imma, lies 49 meV per atom below the crystal."]}, "run_times": {"this_property": ["r²SCAN single point with independent-particle optics (6 atoms, 768 k-points, 192-point k-mesh for the optics, 101 bands, k·p interpolation between the k-points): 2.2 min on 4 vCPUs (Intel Xeon)."]}}